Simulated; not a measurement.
{"formula": "K3OI", "space_group": "Pm-3m", "property": "lattice thermal conductivity", "of": {"temperature_K": 300}, "method": {"name": "the phonons' Boltzmann equation with three-phonon, four-phonon and isotope scattering, and wave-like tunnelling between branches, on forces from r²SCAN+rVV10", "program": "The DFT code, phono3py 4.13 and FourPhonon 1.3, with our own scripts for the force constants", "known_error": "In our test of r²SCAN near 300 K on 7 crystals with such strongly damped phonons, it was typically a factor of 1.4 from the measured value, and mostly too low."}, "notes": ["The conductivity is a mean over directions, for the perfect lattice as it is at 0 K, whether or not that survives to this temperature.", "The force constants were fitted to the forces in 74 randomly displaced supercells, with Born charges found by perturbation theory with r²SCAN.", "The strongest bonds set the cubic forces' share, which says little of a loosely held atom.", "The carriers' medians are weighted by the heat that each mode carries, and that of the free path needn't be the product of the other two. These medians follow whichever modes still carry the heat, so more scattering can raise them.", "Branches are counted from the lowest at each wavevector.", "The phonons' mesh has 2,197 wavevectors, and a listed mode's share of the heat is that of all its equivalent wavevectors together. The modes nearest Γ also stand for the longer waves that the mesh misses, so their shares, and those of the lowest frequencies, depend on the mesh. The four-phonon rates are sampled at random, so the lifetime and share of a mode that is scattered mostly that way can be far off.", "Tunnelling between branches is in the conductivity, and is left out of the shares of the heat and of the medians.", "The grains' walls are taken to scatter every phonon.", "Wavevectors q are in the reciprocal axes of the conventional cell.", "The values leave out spin–orbit coupling.", "The remaining notes are on the crystal's structure and ground state.", "The gap in r²SCAN+rVV10 is typically 20 to 30% too narrow, by our tests."], "caution": "Some of these results are doubtful; see the notes after them.", "values": {"conductivity_W_per_m_K": 0.97, "isotopically_pure_conductivity_W_per_m_K": 0.97, "conductivity_in_100_nm_grains_W_per_m_K": 0.87, "frequency_below_which_heat_is_carried_in_100_nm_grains_cm-1": {"50%": 70, "90%": 201}, "percent_of_heat_by_the_lowest_three_branches_in_100_nm_grains": 48, "lattice_thermal_diffusivity_mm2_per_s": 0.71, "isochoric_heat_capacity_MJ_per_m3_K": 1.37, "heat_carriers": {"median_free_path_nm": 3.2, "median_speed_km_per_s": 1.8, "median_lifetime_ps": 2.5, "percent_of_heat_capacity_that_carries_half_the_heat": 4.7}, "frequency_below_which_heat_is_carried_cm-1": {"50%": 51, "90%": 189}, "percent_of_heat_by_frequency_cm-1": {"0 to 50": 50, "50 to 100": 23, "100 to 150": 13, "150 to 200": 6, "200 to 250": 2, "250 to 300": 6, "over 300": 1}, "percent_of_heat_by_branch": {"1": 18, "2": 17, "3": 18, "4": 2, "5": 3, "6": 5, "7 to 15": 37}, "modes_that_carry_the_most_heat": [{"branch": 3, "at": "q = (1/13, 1/13, 0)", "equivalent_wavevectors": 12, "frequency_cm-1": 25, "speed_km_per_s": 3.4, "lifetime_ps": 14, "percent_of_heat": 4.6}, {"branch": 3, "at": "q = (1/13, 0, 0)", "equivalent_wavevectors": 6, "frequency_cm-1": 19, "speed_km_per_s": 3.6, "lifetime_ps": 20, "percent_of_heat": 4.5}, {"branch": 2, "at": "q = (1/13, 1/13, 0)", "equivalent_wavevectors": 12, "frequency_cm-1": 17, "speed_km_per_s": 2.3, "lifetime_ps": 16, "percent_of_heat": 2.4}, {"branch": 1, "at": "q = (1/13, 1/13, 0)", "equivalent_wavevectors": 12, "frequency_cm-1": 15, "speed_km_per_s": 2.1, "lifetime_ps": 18, "percent_of_heat": 2.2}, {"branch": 1, "at": "q = (1/13, 0, 0)", "equivalent_wavevectors": 6, "frequency_cm-1": 10, "speed_km_per_s": 2.1, "lifetime_ps": 28, "percent_of_heat": 2.1}, {"branch": 2, "at": "q = (1/13, 0, 0)", "equivalent_wavevectors": 6, "frequency_cm-1": 10, "speed_km_per_s": 2.1, "lifetime_ps": 28, "percent_of_heat": 2.1}, {"branch": 3, "at": "q = (1/13, 1/13, 1/13)", "equivalent_wavevectors": 8, "frequency_cm-1": 30, "speed_km_per_s": 3.2, "lifetime_ps": 11, "percent_of_heat": 1.8}, {"branch": 3, "at": "q = (2/13, 1/13, 0)", "equivalent_wavevectors": 24, "frequency_cm-1": 38, "speed_km_per_s": 2.7, "lifetime_ps": 5.5, "percent_of_heat": 1.7}], "heat_capacity_weighted_anharmonic_linewidth_percent_of_frequency": 5.2, "that_linewidth_without_four_phonon_scattering_percent": 3.2, "cubic_forces_at_classical_thermal_displacements_percent_of_harmonic": 27, "four_phonon_percent_of_heat_carrying_phonons_scattering": 25, "tunnelling_percent_of_conductivity": 12}, "structure": {"cell": {"a": 5.25}, "sites": [["K", "3c", 0, 0.5, 0.5], ["O", "1b", 0.5, 0.5, 0.5], ["I", "1a", 0, 0, 0]], "relaxed_in": "r²SCAN+rVV10", "starting_structure": "a measured one from the Crystallography Open Database"}, "ground_state": {"method": "r²SCAN+rVV10", "program": "dft", "energy_above_hull_meV_per_atom": 0, "magnetic_order": "none"}, "notes_on_the_results": {"notes": ["The conductivity would be 45% higher without four-phonon scattering, and 1% higher in the relaxation-time approximation.", "Our own correction for the longest sound waves, which phono3py's mesh samples poorly, gives 7% of the conductivity.", "Tunnelling isn't calculated again for the mean values without four-phonon scattering, with one isotope of each element and in grains, but is held at 0.12 W/(m K).", "By the fitted force constants, the lowest optical mode at Γ is 77 cm⁻¹, with 51% of its kinetic energy on I and 43% on K; and the lowest mode of the waves that double the cell, at X, is 50 cm⁻¹, moving the atoms mostly across the wavevector, with 90% of its kinetic energy on I and 10% on K.", "At 300 K its phonons are strongly damped. Heat then also shifts their frequencies, which is left out, and can change the value by a third or more.", "A separate calculation of its harmonic spectrum, by frozen waves, found no imaginary mode at its own wavevectors.", "The remaining notes are on the crystal's structure and ground state.", "Learned potentials relaxed some other structures of this formula and put them higher, and DFT didn't calculate them, so one may still be lower."]}, "run_times": {"this_property": ["Drawing of randomly displaced supercells: 1 s on 4 vCPUs (AMD EPYC).", "r²SCAN+rVV10 single point, 62 runs: from 9 s (25 atoms, 12 k-points) to 29 s (30 atoms, 16 k-points) on 16 vCPUs (AMD EPYC), summing to 14 min.", "r²SCAN+rVV10 single point, 16 runs (20 atoms): from 17 s (12 k-points) to 35 s (16 k-points) on 4 vCPUs (AMD EPYC), summing to 6.2 min.", "r²SCAN DFPT permittivity and Born charges with their ground state (5 atoms, 5×5×5 k-mesh, further k-points of its own for the field's response): 18 s on 4 vCPUs (AMD EPYC).", "phono3py and FourPhonon, phonon Boltzmann transport with three-phonon scattering and randomly sampled four-phonon processes, after a fit of force constants to given forces (5 atoms, 2,197 three-phonon q-points): 67 s on 16 vCPUs (Intel Xeon).", "Together these used 4.5 vCPU-hours."]}}